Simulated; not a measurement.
{"formula": "Sn6As2Se3S", "space_group": "C2/m", "property": "Bader charges", "method": {"name": "r²SCAN+rVV10, with Bader's analysis of the density", "program": "our DFT code", "known_error": "In our tests on over 100 crystals, our DFT code's and VASP's mean charges of an element differed by 0.01 e in the median, and by about 0.3 e at most, in perchlorates, where our DFT code's match a calculation with all the electrons."}, "notes": ["Sites are numbered by element in the order of the structure's list, and are given only where an element's atoms differ by 0.05 e or more.", "A Bader charge is not an oxidation state: in a salt it's usually smaller, and in an alloy it also counts how the atoms share the space.", "Our own script averages the atoms' charges, and gives any maximum of the density on a bond between two like atoms of a non-metal or metalloid to those atoms.", "Electrons between the atoms, as in an electride, count as an atom's unless the density has a maximum there.", "The values leave out spin–orbit coupling."], "values": {"mean_charges_e": {"Sn": 0.88, "As": -0.84, "Se": -0.86, "S": -1.03}, "charges_of_unlike_sites_e": {"Sn1": 0.89, "Sn2": 0.82, "Sn3": 0.94}, "mean_basin_volumes_Å3": {"Sn": 22.5, "As": 26.7, "Se": 28.8, "S": 26.1}}, "structure": {"cell": {"a": 18.163, "b": 4.114, "c": 8.286, "beta": 103.9}, "sites": [["Sn", "4i", 0.1662, 0, 0.5911], ["Sn", "4i", 0.1708, 0, 0.0744], ["Sn", "4i", 0.4969, 0, 0.2549], ["As", "4i", 0.3347, 0, 0.167], ["Se", "2a", 0, 0, 0], ["Se", "4i", 0.3309, 0, 0.665], ["S", "2c", 0, 0, 0.5]], "relaxed_in": "r²SCAN+rVV10", "starting_structure": "a calculated one from the Alexandria database"}, "ground_state": {"method": "r²SCAN+rVV10", "program": "our DFT code", "energy_above_hull_meV_per_atom": 66, "magnetic_order": "none"}, "run_times": {"this_property": ["Our DFT code, r²SCAN+rVV10 single point with Bader charges (12 atoms, 288 k-points): 22 s on 16 vCPUs (AMD EPYC)."]}}